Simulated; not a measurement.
{"step": "Al(CH3)I2* → AlI2* + CH3*", "face": "γ-TiAl(110)", "about": "Part of a network of reactions for the thermal atomic layer deposition of TiAl on itself. The slab was cut from the crystal at rev-vdW-DF2's lattice (a = 2.808, c = 4.064 Å), and is 8.4 Å thick, with its lowest 57% of atoms held and Al outermost. Its indices are those of the usual four-atom cell, whose a is √2 times that one. In rev-vdW-DF2 it had the lowest surface energy, by only 1 to 3%, of 8 endings of 5 low-index faces that aren't polar, each in its smallest cell, at chemical potentials midway between those of the film's equilibria with its two neighbouring solids. In rev-vdW-DF2's tests of this slab with Cl, CO and an adatom, a finer k-mesh than the energies' moved an energy of adsorption by up to 0.02 eV (1.3%), a wider cell (where the site was the same) by 0.02 eV (1.4%), and more held layers by 0.09 eV (6.0%), where the percentages are of those energies' mean size. The film is taken to be this form of the crystal, though it may grow in another, or be amorphous. The clean slab has no moment in rev-vdW-DF2, but r²SCAN+rVV10 has a magnetic state that is 5 meV an atom lower, which isn't used.", "method": "Plane-wave PAW DFT in our DFT code. rev-vdW-DF2 made the structures and vibrations, from starts that learned potentials proposed, and r²SCAN+rVV10, optB88-vdW and RPBE are single points on those structures. optB88-vdW is close kin to rev-vdW-DF2, so their agreement shows little, and RPBE has no dispersion, so it binds large fragments too weakly. A star marks what is adsorbed. Each fragment is alone in its cell on a clean face, where a film that grows is crowded and rough. Energies are electronic, with no zero-point energy unless they say so. The slab is Al48Ti36, with its lowest 48 atoms held, in a cell of 1.37 nm² by 25 Å, with a dipole correction. Its k-mesh is 2×2 shifted for structures and 3×3 for energies, which are extrapolated from a Gaussian smearing of 0.2 eV. Each energy had a search for lower electronic states. rev-vdW-DF2's also tested for a magnet, and the other methods have spin only where it found one. Wavenumbers are with the slab held still, so by the reduced mass the stretch of a bond to one of its atoms is too low, by up to about half where that atom is much the lighter. Reactants and products are each at their lowest found, and apart, from runs that aren't among those timed here. Free molecules and solids were relaxed in rev-vdW-DF2 too, in cells and meshes of their own, and each method has one cutoff for them and the slab. Atoms count as bonded within 1.22 times the sum of their covalent radii plus 0.1 Å, and hollows of different stacking aren't told apart.", "search": "The learned potential PET-MAD began 18 scans and 40 guesses with the bonds half made, and refined the lowest, which it also tried at 24 other places. Another learned potential climbed from 32 copies of the lowest tops. DFT tried 1 of the lowest paths, and a lower one may exist. Moves between sites and conformers are taken to be faster than the step. One calculator jumped between all these structures, which is the likely cause of any warning on its trajectory's energy.", "known_errors": ["Against 15 barriers of small molecules on Ru, Rh, Ir and NiAl, derived from measurements (three are those of functionals that match molecular beams, one of them RPBE), the mean absolute error was 0.41 eV (46% of the mean size) in rev-vdW-DF2, 0.50 (55%) in r²SCAN+rVV10, 0.35 (39%) in optB88-vdW and 0.16 (18%) in RPBE. On average rev-vdW-DF2 put the 7 from the gas 0.56 eV (77%) too low, the 5 splittings on the surface 0.29 eV (31%) too low and the 3 recombinations 0.28 eV (22%) too high. In rev-vdW-DF2, 29 differences between them of over 0.2 eV (0.87 on average) were 58% off, and 86% had the right sign. So rev-vdW-DF2 missed our pass mark (0.2 eV and 25%, with differences under 50% off and 85% right in sign). RPBE met it. Trends between faces are barely tested. No measured case had a halogen, a precursor or a large ligand, or was on Mo or a silicide.", "In all 26 whole reactions that were checked against tabulated enthalpies (of metal halides, carbonyls and RuO₄), all four methods put the way from the gaseous precursor to the film too far uphill, by a mean 1.6 to 1.9 eV a molecule (47% to 57% of the mean size). Their spread doesn't show this error, and how it's shared among the steps is unknown.", "A random 162 steps were searched again on PET-MAD alone, about three times as hard and from another seed. In rev-vdW-DF2 its top was over 0.1 eV lower (about 14% of a typical barrier) in 24, and that much higher in 11. Only 10 of the lower ones were converged saddles that lead to the products, and those were at most 0.5 eV lower.", "As a test of the program alone, VASP made r²SCAN+rVV10 single points on the same structures for 1099 steps of smaller fragments without spin. Its barriers differed from our DFT code's by a mean 0.004 eV (0.6% of their mean size), and by at most 0.03."], "outcome": "The top is a saddle that was converged on DFT's forces, with a negative curvature along its mode. DFT relaxations from its two sides gave the structures before and after it. Those could stop at 0.05 eV/Å, so either may be a shelf and no true minimum.", "top_above_the_reactants_eV": {"rev-vdW-DF2": 0.28, "r²SCAN+rVV10": 0.27, "optB88-vdW": 0.3, "RPBE": 0.3, "range": "0.03 eV, 10% of their mean size (0.03 eV without RPBE)"}, "top_above_the_free_molecule_eV": {"rev-vdW-DF2": -1.63, "r²SCAN+rVV10": -1.76, "optB88-vdW": -1.6, "RPBE": -0.7, "range": "1.06 eV, 75% of their mean size (0.16 eV without RPBE)", "signs": "agree"}, "reaction_energy_eV": {"rev-vdW-DF2": 0.18, "r²SCAN+rVV10": 0.21, "optB88-vdW": 0.18, "RPBE": 0.06, "range": "0.15 eV, 95% of their mean size (0.03 eV without RPBE)", "signs": "agree"}, "rates": {"about": "By transition-state theory, at kT/h over the highest in free energy of the top and the two sides, with no tunnelling, diffusion or count of equivalent paths. Where two fragments meet, a constant is per site, and is to be multiplied by both coverages. The adsorbate's atoms vibrate harmonically on a rigid slab, with imaginary modes and those under 50 cm⁻¹ raised to that, which understates the entropy of what is loosely bound.", "°C": [200, 300, 400], "forward": {"rev-vdW-DF2_zero_point_change_to_the_top_eV": -0.01, "rev-vdW-DF2_prefactor_over_the_top_at_300_°C_per_s": "1.3e+12", "log10_rate_constant_per_s": {"rev-vdW-DF2": [9.3, 9.8, 10.1], "r²SCAN+rVV10": [9.4, 9.9, 10.2], "optB88-vdW": [9.0, 9.6, 9.9], "RPBE": [9.0, 9.5, 9.9], "range": [0.4, 0.4, 0.3], "range_without_RPBE": [0.4, 0.3, 0.3]}}, "backward": {"rev-vdW-DF2_zero_point_change_to_the_top_eV": 0.0, "rev-vdW-DF2_prefactor_over_the_top_at_300_°C_per_s": "4.2e+11", "log10_rate_constant_per_s": {"rev-vdW-DF2": [10.6, 10.8, 10.9], "r²SCAN+rVV10": [11.1, 11.2, 11.2], "optB88-vdW": [10.4, 10.6, 10.7], "RPBE": [9.1, 9.5, 9.8], "range": [2.0, 1.7, 1.4], "range_without_RPBE": [0.7, 0.6, 0.5]}}, "from_the_gas": {"about": "Of an ideal gas that is trapped at every collision, and then either leaves or takes this step, on 15 sites a nm².", "collisions_per_site_and_s_at_10_Pa": [4700.0, 4300.0, 3900.0], "log10_chance_per_collision": {"rev-vdW-DF2": [0.0, 0.0, 0.0], "r²SCAN+rVV10": [0.0, 0.0, 0.0], "optB88-vdW": [0.0, 0.0, 0.0], "RPBE": [0.0, -0.2, -0.6], "range": [0.0, 0.2, 0.6], "range_without_RPBE": [0.0, 0.0, 0.0]}}}, "in_rev-vdW-DF2": {"apart": {"Al(CH3)I2*": "Al to 4 Al and 1 Ti; I to 1 Al (×2)", "AlI2*": "Al to 4 Al and 1 Ti; I to 1 Al (×2)", "CH3*": "C to 1 Al"}, "along_the_path": {"before": {"eV_against_the_top_on_the_structures_mesh": -0.27, "parting_Al1–C2_Å": 1.98, "bonded": "Al to 4 Al and 1 Ti; I to 1 Al (×2)"}, "top": {"eV_against_the_top_on_the_structures_mesh": 0.0, "parting_Al1–C2_Å": 2.58, "bonded": "Al to 4 Al and 1 Ti; C to 1 Al; I to 1 Al (×2)"}, "after": {"eV_against_the_top_on_the_structures_mesh": -0.06, "parting_Al1–C2_Å": 3.35, "bonded": "Al to 4 Al and 1 Ti; C to 1 Al; I to 1 Al (×2)"}}, "at_the_top": {"bonds_to_the_slab_Å": {"Al1–Ti(s)": [2.63], "Al1–Al(s)": [2.65, 2.83, 2.9, 3.04], "C2–Al(s)": [2.08], "I6–Al(s)": [3.0], "I7–Al(s)": [2.92]}, "own_bonds_Å": {"C2–H3": 1.1, "C2–H4": 1.1, "C2–H5": 1.1, "Al1–I6": 2.69, "Al1–I7": 2.69}, "bader_charge_e": -1.38, "bader_charges_e": {"Al1": 0.79, "C2": -0.78, "H3": -0.01, "H4": 0.02, "H5": 0.0, "I6": -0.69, "I7": -0.71}, "work_function_eV": {"clean": 4.29, "with_it": 4.57}, "d_band_centre_of_the_bonded_atoms_when_clean_eV": 1.13, "largest_move_of_a_slab_atom_Å": 0.31, "wavenumbers_cm-1": "81i 22 35 39 65 72 96 132 183 195 260 303 401 572 615 1189 1365 1389 2906 2955 3006", "structure_Å": "Al1 0.00 0.00 1.39; C2 -1.94 -1.41 2.35; H3 -1.11 -1.27 3.06; H4 -2.78 -0.80 2.72; H5 -2.21 -2.48 2.47; I6 -1.08 1.94 2.92; I7 1.90 -1.02 3.00; Ti(s) 0.12 0.13 -1.23; Al(s) -1.93 1.59 0.06; Al(s) 2.21 1.54 -0.02; Al(s) 2.27 -1.27 0.11; Al(s) -2.02 -1.30 0.27"}}, "notes": ["No barrier was sought between the gas and its adsorbed state."], "run_times": ["a search for a fragment's poses with the learned potential PET-MAD (91 atoms): 1,495 s on 16 vCPUs (Intel Xeon).", "a search for a step's saddles with the learned potential PET-MAD (91 atoms): 698 s on 16 vCPUs (AMD EPYC).", "rev-vdW-DF2 search for a saddle and its ends in our DFT code, with the learned potential PET-MAD choosing the steps (91 atoms): 1,013 s on 16 vCPUs (Intel Xeon).", "rev-vdW-DF2 relaxation of a slab in our DFT code (84 atoms): 24 s on 16 vCPUs (AMD EPYC).", "rev-vdW-DF2 single point on a slab in our DFT code, with a search for lower electronic states, 3 runs (84 to 91 atoms): 22 to 723 s each on 16 vCPUs (AMD EPYC, Intel Xeon).", "r²SCAN+rVV10 single point on a slab in our DFT code, with a search for lower electronic states, 2 runs (84 to 91 atoms): 85 to 140 s each on 16 vCPUs (AMD EPYC).", "optB88-vdW single point on a slab in our DFT code, with a search for lower electronic states, 2 runs (84 to 91 atoms): 35 to 58 s each on 16 vCPUs (AMD EPYC).", "RPBE single point on a slab in our DFT code, with a search for lower electronic states, 2 runs (84 to 91 atoms): 26 to 40 s each on 16 vCPUs (AMD EPYC).", "searches for saddles and their ends with a learned potential, and not DFT (91 atoms): 28 s on one shared H100.", "rev-vdW-DF2 force constants of an adsorbate by finite differences in our DFT code, 2 runs (91 atoms): 312 to 630 s each on 16 vCPUs (AMD EPYC, Intel Xeon)."]}